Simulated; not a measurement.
{"formula": "KHC5O4S2", "space_group": "P2_1/c", "property": "Bader charges", "method": {"name": "r²SCAN+rVV10, with Bader's analysis of the density", "program": "our DFT code", "known_error": "In our tests on over 100 crystals, our DFT code's and VASP's mean charges of an element differed by 0.01 e in the median, and by about 0.3 e at most, in perchlorates, where our DFT code's match a calculation with all the electrons."}, "notes": ["Sites are numbered by element in the order of the structure's list, and are given only where an element's atoms differ by 0.05 e or more.", "A Bader charge is not an oxidation state: in a salt it's usually smaller, and in an alloy it also counts how the atoms share the space.", "Our own script averages the atoms' charges, and gives any maximum of the density on a bond between two like atoms of a non-metal or metalloid to those atoms."], "caution": "The crystal's structure or ground state is in some doubt; see the notes after the results.", "values": {"mean_charges_e": {"K": 0.89, "H": 0.66, "C": 0.58, "O": -1.26, "S": 0.28}, "charges_of_unlike_sites_e": {"C1": 1.78, "C2": 1.74, "C3": -0.16, "C4": -0.15, "C5": -0.3}, "mean_basin_volumes_Å3": {"K": 19.6, "H": 1.2, "C": 7.6, "O": 16.9, "S": 24.1}}, "structure": {"cell": {"a": 8.82, "b": 3.884, "c": 23.559, "beta": 109.11}, "sites": [["K", "4e", 0.0815, 0.0369, 0.1837], ["H", "4e", 0.4664, 0.7475, 0.7952], ["C", "4e", 0.2657, 0.5458, 0.8183], ["C", "4e", 0.3433, 0.0276, 0.6468], ["C", "4e", 0.3905, 0.1014, 0.372], ["C", "4e", 0.4474, 0.609, 0.1137], ["C", "4e", 0.4941, 0.0804, 0.9739], ["O", "4e", 0.1235, 0.0342, 0.3113], ["O", "4e", 0.1996, 0.5477, 0.1285], ["O", "4e", 0.3074, 0.7412, 0.7827], ["O", "4e", 0.4042, 0.2259, 0.6931], ["S", "4e", 0.3091, 0.2027, 0.9218], ["S", "4e", 0.3378, 0.6848, 0.5472]], "relaxed_in": "r²SCAN+rVV10", "starting_structure": "a calculated one from the Materials Cloud three-dimensional crystals database, as copied in the data set Massive Atomic Diversity"}, "ground_state": {"method": "r²SCAN+rVV10", "program": "our DFT code", "energy_above_hull_meV_per_atom": 195, "magnetic_order": "none"}, "notes_on_the_results": {"notes": ["The basins leave out 9% of the cell, where the density is under 0.001 electrons per bohr³.", "The remaining notes are on the crystal's structure and ground state.", "At its size, the gap in r²SCAN+rVV10 is typically 20 to 40% too narrow, by our tests, and can be under half the real one."]}, "run_times": {"this_property": ["Our DFT code, r²SCAN+rVV10 single point with Bader charges (52 atoms, 64 k-points): 83 s on 16 vCPUs (Intel Xeon)."]}}